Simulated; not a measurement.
{"formula": "DyVB4", "space_group": "Pbam", "property": "orbital make-up of the electronic states", "method": {"name": "r²SCAN, with Löwdin's projections of the states", "program": "our DFT code", "known_error": "In our tests on 61 crystals, our DFT code and VASP agreed within 0.05 eV on a centre and 1 point on a share nine times in ten, but another choice of orbitals often changes a share by 10 to 60% of itself, and typically moves a centre by 0.1 eV, or by 0.3 for an early metal's d and 0.7 for a metal's p."}, "notes": ["Our DFT code projects the states on free atoms' orbitals, made orthogonal by Löwdin's method, and our own script averages over energy, so counts and shares are approximate.", "A shell's centre is the mean energy of the middle 80% of its filled states, over all its element's atoms, and its marks are the means around their 10% and 90% points. Its count includes its share of the bonds, so a formally empty shell has one too.", "Energies are from the Fermi level, and states are counted down to −17 eV. A shell may have gaps between its marks, so its centre is a mean and needn't be a level. Weight in a distant band can pull a mark far out, and the centre too.", "Densities of states are of both spins, and are converged to about 5%, except beside narrow peaks and in dips. Those at the Fermi level are averaged over about 0.1 eV, so beside a steep edge they take in its tail.", "The rest of the states lies in shells that aren't named, such as most elements' outer s, or in no orbital, as between the atoms. Most metals' empty p shells aren't projected on, so their neighbours' counts and shares take in part of that weight.", "The d shell of Dy is wide enough to take in part of the neighbours' states, so its weight in the filled states and at the Fermi level can be too high.", "The remaining notes are on the crystal's structure and ground state.", "Dy is calculated as trivalent, with its 4f electrons held in the core, so their moment and levels are left out. Its PAW file is pslibrary's, regenerated with an added f projector that was set by agreement with VASP."], "structure": {"cell": {"a": 5.997, "b": 11.607, "c": 3.435}, "sites": [["Dy", "4g", 0.124, 0.1515, 0], ["V", "4g", 0.1268, 0.4173, 0], ["B", "4h", 0.0234, 0.6918, 0.5], ["B", "4h", 0.1146, 0.5473, 0.5], ["B", "4h", 0.1362, 0.9675, 0.5], ["B", "4h", 0.2145, 0.8146, 0.5]], "relaxed_in": "r²SCAN", "starting_structure": "a calculated one from the Materials Project"}, "values": {"filled_shells": {"Dy 5d": {"electrons_per_atom": 2.1, "centre_eV": -3.61, "lower_mark_eV": -9.3, "upper_mark_eV": -0.7}, "V 3d": {"electrons_per_atom": 3.8, "centre_eV": -2.21, "lower_mark_eV": -6.4, "upper_mark_eV": -0.5}, "B 2p": {"electrons_per_atom": 2.5, "centre_eV": -4.07, "lower_mark_eV": -8.8, "upper_mark_eV": -1.6}}, "states_at_the_fermi_level_per_eV_per_atom": 0.17, "mean_states_per_eV_per_atom_in_ranges_from_the_fermi_level": {"−1.5 to 0 eV": 0.33, "−0.3 to 0 eV": 0.19, "0 to 0.3 eV": 0.23, "0 to 1.5 eV": 0.27}, "shares_at_the_fermi_level_percent": {"V 3d": 58, "B 2p": 20, "Dy 5d": 17, "the rest": 4}, "states_at_the_fermi_level_per_eV_per_atom_of_its_element": {"Dy 5d": 0.18, "V 3d": 0.6, "B 2p": 0.052}}, "ground_state": {"method": "r²SCAN", "program": "our DFT code", "energy_above_hull_meV_per_atom": 0, "magnetic_order_without_4f_moments": "none"}, "notes_on_the_results": {"notes": ["Within 1.5 eV of the Fermi level the density of states, per eV and atom and averaged over about 0.1 eV, is highest (0.47) at the upper end of that range. Within 1.5 eV of the Fermi level it is lowest (0.061) at +0.70 eV."]}, "run_times": {"this_property": ["Our DFT code, r²SCAN single point with density of states (24 atoms, 180 k-points, 1,254-point k-mesh for the density of states): 38 s on 16 vCPUs (AMD EPYC)."]}}